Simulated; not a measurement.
{"material": "amorphous Hf₈₀Al₁₁Zr₉ oxynitride with 19% N", "nominal_atomic_percent": {"Al": 3.96, "Hf": 28.82, "N": 12.16, "O": 51.82, "Zr": 3.24}, "how_its_cells_were_made": "The learned potential PET-MAD-S 1.6 cooled 6 melts of about 99 atoms (starting temperature 4400 to 4500 K) at 97 to 290 K/ps, with its pressure corrected to DFT's, to 45% of their starting temperature, and then to 300 K in a few ps. VASP, in r²SCAN+rVV10 without spin, then relaxed each glass's atoms and volume at 0 K. Springs kept the hot anions from pairing. So fast a quench leaves more disorder than a real glass has, and the composition may really crystallise or unmix.", "cell": "Number 4 of 6. One cell's values scatter about the glass's.", "atoms_in_the_cell": {"Al": 4, "Hf": 28, "N": 12, "O": 52, "Zr": 4}, "structure": {"method": "A learned potential's quench, last relaxed in r²SCAN+rVV10 by our DFT code.", "cubic_cell_side_angstrom": 10.744, "positions_angstrom": {"Al": [[1.39, 4.31, 10.18], [5.83, 1.41, 1.28], [3.81, 8.3, 7.27], [2.08, 6.81, 1.74]], "Hf": [[3.42, 8.27, 4.27], [8.6, 6.31, 3.51], [0.98, 9.65, 2.52], [9.26, 2.43, 8.85], [5.83, 10.24, 9.56], [0.8, 4.14, 3.01], [0.75, 10.28, 5.66], [9.05, 7.38, 6.98], [6.39, 9.36, 4.84], [4.53, 9.37, 1.43], [3.74, 2.55, 9.32], [9.61, 10.22, 9.87], [7.84, 5.5, 9.42], [10.41, 7.17, 10.42], [1.11, 3.24, 6.46], [9.07, 1.48, 3.57], [4.59, 6.64, 9.85], [3.64, 4.36, 1.37], [3.64, 4.93, 4.53], [0.55, 1.66, 0.73], [6.4, 3.87, 3.18], [8.17, 9.68, 2.02], [8.81, 3.46, 0.91], [8.54, 0.06, 6.88], [2.1, 9.82, 9.28], [0.74, 6.69, 5.05], [3.09, 1.3, 3.6], [2.11, 6.1, 7.73]], "N": [[2.32, 10.15, 4.26], [4.54, 6.53, 7.71], [1.97, 4.97, 5.82], [1.58, 4.99, 1.25], [10.26, 2.76, 2.23], [9.47, 6.12, 5.39], [1.91, 1.49, 5.77], [7.19, 8.01, 6.14], [9.26, 1.31, 10.69], [9.9, 10.65, 2.5], [2.74, 3.41, 3.3], [7.65, 5.29, 7.36]], "O": [[4.06, 4.5, 10.06], [5.16, 3.0, 1.69], [7.89, 8.12, 3.2], [10.06, 0.67, 8.15], [0.26, 8.75, 9.26], [4.52, 0.53, 2.25], [10.14, 3.66, 7.47], [0.37, 6.85, 7.1], [0.79, 10.57, 10.72], [6.66, 0.15, 6.19], [9.29, 5.48, 0.18], [9.78, 9.23, 6.59], [7.63, 2.78, 4.65], [2.1, 3.92, 8.35], [2.0, 9.83, 7.16], [4.49, 9.25, 5.81], [2.34, 2.73, 0.11], [2.61, 1.04, 8.64], [7.84, 3.5, 9.83], [3.47, 10.08, 10.7], [7.91, 2.14, 7.24], [2.52, 7.59, 6.07], [8.89, 7.18, 8.97], [3.62, 6.56, 0.87], [4.71, 2.14, 7.53], [1.08, 5.96, 9.53], [7.72, 10.2, 8.77], [7.46, 2.2, 2.03], [2.83, 8.56, 2.24], [4.68, 6.66, 4.89], [9.0, 8.76, 0.41], [7.5, 10.74, 3.7], [2.84, 7.89, 8.85], [4.64, 1.19, 5.0], [0.41, 8.56, 4.28], [5.3, 1.42, 10.2], [5.23, 3.85, 5.19], [5.45, 8.47, 10.46], [9.77, 0.76, 5.34], [1.74, 0.81, 2.17], [4.85, 5.15, 2.81], [4.48, 9.83, 8.17], [5.19, 8.79, 3.3], [10.65, 3.31, 10.19], [0.68, 7.85, 1.32], [6.51, 10.45, 0.94], [10.47, 3.44, 4.86], [2.36, 6.47, 3.55], [6.32, 5.99, 10.41], [10.57, 5.9, 3.22], [7.21, 5.32, 4.58], [7.92, 4.79, 2.25]], "Zr": [[3.5, 0.51, 6.68], [8.75, 4.23, 5.93], [6.11, 2.17, 6.07], [6.09, 6.27, 6.3]]}}, "density": {"method": "The volume that VASP's r²SCAN+rVV10 gave after the learned potential's quench.", "known_error": "It was 4% from the measured density (root mean square) in 45 oxide glasses and dense films.", "g_per_cm3": 8.66}, "thermal_conductivity": {"method": "Calculated by the harmonic theory of Allen and Feldman, in r²SCAN+rVV10 without spin, by our plane-wave PAW DFT code. That relaxed the cell's atoms again at its volume, to 0.003 eV/Å, and found its force constants by perturbation theory, at 500 eV and Γ. They were interpolated to 4×4×4 wavevectors, with the long-ranged forces of the Born charges. A mode's diffusivity sums its couplings to the others by the heat flux, and we gave that sum's delta function a Gaussian's standard deviation of 1.2 meV, which is four spacings of the lower half of the modes. The modes have Bose–Einstein statistics, and the structure is frozen at every temperature. Anharmonicity, the long free paths of sound waves, any electrons' heat and a film's interfaces are left out.", "known_error": "It usually reads low, and it failed its check on films. For about 55 bulk oxide glasses at room temperature, it gave a median 0.8 of the measured value, and 0.65 to 1.1 for eight in ten. About a quarter of those were measured as diffusivities, which we multiplied by our own heat capacities. For 19 oxide and nitride films the median was 0.8 too, but that range was 0.5 to 1.6, and it predicted the changes between one laboratory's films no better than assuming none. In–Zn and In–Ga–Zn oxides read 0.45 to 0.75, and no oxide of Hf or Zr could be checked. Other temperatures are nearly unchecked, and the cold values can be much lower still, as Si₃N₄'s was at 100 K.", "at_300_k_w_per_m_k": 0.792, "along_x_y_and_z_at_300_k_w_per_m_k": [0.768, 0.791, 0.817], "by_temperature_w_per_m_k": {"100 K": 0.383, "150 K": 0.53, "200 K": 0.645, "250 K": 0.73, "300 K": 0.792, "400 K": 0.87, "500 K": 0.914, "600 K": 0.94}}, "dielectric_response": {"method": "Perturbation theory in r²SCAN+rVV10 by our DFT code, on a shifted 2×2×2 mesh, with the ions' part from the harmonic modes at Γ. One soft mode can dominate that part in a cell.", "known_error": "These weren't themselves checked against measurements. In 356 oxide cells both constants were a median 2% above those of a method in VASP, whose static constant erred by about 25% against measured oxides. That one was 1.6 to 1.8 times too high for five of nine films with much La or Zr, and only 0.4 to 0.6 of the four highest measured constants, those of Nb₂O₅, SrTa₂O₆, LaLuO₃ and a bismuth borate.", "electronic_dielectric_constant": 4.86, "static_dielectric_constant": 21.3, "mean_born_charges_e": {"Al": 3.05, "Hf": 4.92, "N": -3.09, "O": -2.55, "Zr": 4.99}}, "notes_on_the_results": {"remarks": ["1 of the 6 melts showed Bragg peaks at first, and ended amorphous only when cooled again, faster."]}, "run_times": ["r²SCAN+rVV10 relaxation, perturbation theory with a field and Allen–Feldman sums in our DFT code (100 atoms): 847 s on 16 vCPUs (AMD EPYC)."]}